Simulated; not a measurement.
{"formula": "Hf5P2Te4", "space_group": "R-3m", "property": "relaxed structure and formation energy", "method": {"name": "r²SCAN+rVV10", "program": "dft", "known_error": "On layered crystals in our tests, it missed measured formation enthalpies by 0.08 eV per atom and volumes by 1.9% on average. Its competing phases and elements may have used any of our builds. Put on one zero, their energies agreed within 0.13 meV per atom in nine of ten, but about one magnetic run in fifty ended in another state."}, "notes": ["A learned potential took the relaxation's first steps, and DFT finished it. No distortion of lower symmetry was looked for, except any that an order of spins or orbitals brings, so the crystal may be unstable against one.", "The values with spin–orbit coupling rest on a further run, with no atom moved. All the others leave it out.", "The hull is built from a list of measured and predicted phases of these elements, in the same method. Most of those were relaxed by a learned potential and then loosely by DFT, which in a few left the potential's cell as it was.", "In our tests the cohesive energies of 22 transition metals missed by 0.4 eV per atom on average, and a compound carries its elements' errors in proportion.", "The states at the Fermi level are averaged over about 0.1 eV.", "A label such as Hf1 counts that element's sites, in the structure's order.", "The formation energy is relative to hcp Hf, black P (measured enthalpies usually start from red P or else from white P, which lies higher) and trigonal Te.", "Our list of phases has no other structure of this formula, so none was compared."], "structure": {"cell": {"a": 3.774, "c": 61.148}, "sites": [["Hf", "3a", 0, 0, 0], ["Hf", "6c", 0, 0, 0.0638], ["Hf", "6c", 0, 0, 0.4418], ["P", "6c", 0, 0, 0.2477], ["Te", "6c", 0, 0, 0.139], ["Te", "6c", 0, 0, 0.3642]], "relaxed_in": "r²SCAN+rVV10", "before_relaxation": {"source": "a guess, made by putting other elements into another crystal's structure, and relaxing or resizing it with learned potentials", "space_group": "R-3m", "cell": {"a": 3.786, "c": 62.33}, "sites": [["Hf", "3a", 0, 0, 0], ["Hf", "6c", 0, 0, 0.0629], ["Hf", "6c", 0, 0, 0.4398], ["P", "6c", 0, 0, 0.2495], ["Te", "6c", 0, 0, 0.1366], ["Te", "6c", 0, 0, 0.3639]]}}, "values": {"formation_energy_eV_per_atom": -1.087, "energy_above_hull_meV_per_atom": 45, "cohesive_energy_eV_per_atom": 5.68, "band_gap_eV": 0.0, "states_at_fermi_level_per_eV_per_atom": 0.24, "unenhanced_sommerfeld_coefficient_mJ_per_K2_per_mol_of_atoms": 0.57, "density_g_per_cm3": 9.67, "volume_Å3_per_atom": 22.86, "magnetic_order": "none", "formation_energy_with_spin_orbit_eV_per_atom": -1.081, "band_gap_with_spin_orbit_eV": 0.0, "states_at_fermi_level_with_spin_orbit_per_eV_per_atom": 0.25, "dimensions_of_bonding": 2, "is_polar": false, "nearest_neighbours_Å": {"Hf–P": 2.56, "Hf–Te": 2.87}, "neighbours": {"Hf1": "6 Te at 2.88 Å and 6 Hf at 3.77 Å [HfTe₆ octahedron, angles 82 to 98°]", "Hf2": "3 P at 2.56 Å and 3 Te at 2.96 Å [HfP₃Te₃ octahedron, angles 79 to 95°]", "Hf3": "3 P at 2.59 Å and 3 Te at 2.87 Å [HfP₃Te₃ octahedron, angles 82 to 94°]", "P": "6 Hf (3 at 2.56 and 3 at 2.59 Å)", "Te1": "3 Hf at 2.87 Å", "Te2": "6 Hf (3 at 2.88 and 3 at 2.96 Å)"}, "shortest_distances_of_other_pairs_Å": {"Hf–Hf": 3.49}, "lowest_mixture_of_other_formulas": [{"formula": "Hf3PTe3", "space_group": "I4_132", "share_of_atoms": 0.849, "formation_energy_eV_per_atom": -1.104, "structure_is_by_analogy": true}, {"formula": "Hf3P2", "space_group": "Pnma", "share_of_atoms": 0.151, "formation_energy_eV_per_atom": -1.284, "structure_is_from": "the Materials Project"}], "energy_above_that_mixture_meV_per_atom": 45}, "notes_on_the_results": {"notes": ["Through its 6 Te, Hf1 shares faces with 2 Hf, edges with 6 Hf, and corners with 12 Hf (Hf–Te–Hf 136°). Through its 3 P and 3 Te, Hf2 shares a face with 1 Hf, edges with 9 Hf, and corners with 9 Hf (Hf–P/Te–Hf 136 to 179°). Through its 3 P and 3 Te, Hf3 shares edges with 9 Hf, and corners with 3 Hf (Hf–P–Hf 179°).", "The strongest bonds, judged by their lengths, form layers, and the shortest contact between those is Te–Te at 4.02 Å.", "No lower state came from starting with parallel spins.", "Its electrons could fill whole bands, but these overlap the next by at least 0.78 eV."]}, "run_times": {"relaxation_and_ground_state": ["The learned potential PET-MAD, first guess at the structure, which DFT may not use (11 atoms): 12 s on 4 vCPUs (AMD EPYC).", "r²SCAN+rVV10 single point, 2 runs (11 atoms): 10 s (169 k-points, light settings) and 15 s (49 k-points, spin-polarised) on 4 vCPUs (Intel Xeon).", "r²SCAN+rVV10 single point, 2 runs (11 atoms, 169 k-points, spin-polarised, light settings): 7 to 10 s each on 16 vCPUs (AMD EPYC).", "r²SCAN+rVV10 relaxation, 2 runs (11 atoms): 12 s (338 k-points, 4 steps) and 15 s (196 k-points, 6 steps) on 16 vCPUs (AMD EPYC).", "r²SCAN+rVV10 single point with band energies, 4 runs (11 atoms, 256 k-points): from 5 s (bands at 24 k-points) to 29 s (bands at 308 k-points) on 16 vCPUs (AMD EPYC), summing to 60 s.", "r²SCAN+rVV10 single point with density of states (11 atoms, 100 k-points, 800-point k-mesh for the density of states): 19 s on 16 vCPUs (Intel Xeon).", "r²SCAN+rVV10+SOC single point with density of states (11 atoms, 100 k-points, 800-point k-mesh for the density of states): 26 s on 16 vCPUs (AMD EPYC).", "Together these used 42 vCPU-minutes."]}}